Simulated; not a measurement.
{"formula": "MoInSn", "space_group": "Fddd", "property": "Mössbauer parameters", "of": {"nucleus": "119Sn"}, "method": {"name": "r²SCAN", "program": "dft", "known_error": "In our tests its isomer shifts missed 27 measured ones by 0.12 mm/s on average, and its splittings were typically a quarter off, and too large for tin(II)."}, "notes": ["The parameters are for atoms at rest. Velocities are for the γ ray of 23.87 keV. The splitting has the sign of eQVzz, for the excited level's tabulated quadrupole moment Q of −132 mb (Stone, IAEA, INDC(NDS)-0833, 2021).", "The isomer shift is against CaSnO₃ or SnO₂, from the density at the nucleus by a straight line that is fitted to the measured shifts of 27 sites. How well it ranks similar crystals hasn't been tested.", "Spin–orbit coupling is left out, which can move the gradients at and beside In and Sn. In our tests it moved some heavy elements' by next to nothing, and Bi's in Bi₂Se₃ by over half.", "The remaining notes are on the crystal's structure and ground state.", "r²SCAN puts grey tin, the reference for Sn, about 0.1 eV per atom too far below white tin, the metal (against the real difference in Mehl et al., arXiv:2010.07168). So a metal's formation energy can be about 0.1 eV too high for each Sn atom, as our fit to measured intermetallics also finds, with a wide scatter. That changes its energy above the hull only where elemental Sn is a competing phase."], "structure": {"origin_choice": 2, "cell": {"a": 5.648, "b": 9.684, "c": 18.657}, "sites": [["Mo", "16g", 0.125, 0.125, 0.2521], ["In", "16g", 0.125, 0.125, 0.5319], ["Sn", "16f", 0.125, 0.2896, 0.125]], "relaxed_in": "r²SCAN", "starting_structure": "a calculated one from the Alexandria database"}, "values": {"sites": {"Sn": {"isomer_shift_mm_per_s": 1.92, "quadrupole_splitting_mm_per_s": 2.21, "Vzz_1e21_V_per_m2": -24.9, "asymmetry": 0.67, "Vzz_axis": "at 22° to its shortest bond (to Mo)"}}}, "ground_state": {"method": "r²SCAN", "program": "dft", "energy_above_hull_meV_per_atom": 103, "magnetic_order": "none"}, "notes_on_the_results": {"notes": ["By Löwdin's projections, Sn's valence shell holds 1.34 s and 2.54 p electrons, of which the p orbital along the axis of Vzz holds 0.99 electrons, and the two across it 0.78 each on average. These counts move charge from anions to cations, so they compare only between sites with like neighbours, and to about 0.03 electron. In our tests such counts followed large changes of a gradient, but not always those of about 10%. In a few test crystals an s electron was worth about +3.6 mm/s of shift, and a p electron −0.4."]}, "run_times": {"this_property": ["r²SCAN single point with electric field gradients, 2 runs (12 atoms): 10 s (768 k-points) and 12 s (375 k-points) on 16 vCPUs.", "r²SCAN single point (12 atoms, 375 k-points): 19 s on 16 vCPUs (Intel Xeon).", "Together these used 11 vCPU-minutes."]}}